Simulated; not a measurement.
{"formula": "C3H3CsN2O3S", "space_group": "P2_1/c", "property": "large polarons", "method": {"name": "r²SCAN+rVV10, by Fröhlich's model and Feynman's solution of it, from the band masses, the Born charges and the vibrations at Γ, with the response to a field in r²SCAN", "program": "dft", "known_error": "In our tests on six simple semiconductors and halides, the electrons' coupling lay within 20% of the value that follows from measurements in five (listed by Devreese, arXiv:cond-mat/0004497) and was half of it in CuCl (whose measured phonon we took from memory), and holes, edges of d or f bands and compounds of Pb, Bi or Po weren't tested."}, "notes": ["Masses are in electron masses, at the polar phonons' energy from each band edge, and α is the Fröhlich coupling. The model leaves out short-range forces, which can trap a carrier whatever its α.", "Here k is in the reciprocal vectors of the cell that is given.", "The remaining notes are on the crystal's structure and ground state.", "The gap in r²SCAN+rVV10 is typically 20 to 30% too narrow, by our tests."], "structure": {"cell": {"a": 8.794, "b": 7.986, "c": 9.612, "beta": 91.48}, "sites": [["Cs", "4e", 0.0913, 0.1723, 0.1931], ["C", "4e", 0.4035, 0.7412, 0.5744], ["C", "4e", 0.445, 0.6133, 0.665], ["C", "4e", 0.4602, 0.2118, 0.4887], ["O", "4e", 0.1158, 0.6832, 0.5718], ["O", "4e", 0.2024, 0.5453, 0.1549], ["O", "4e", 0.2121, 0.6111, 0.9081], ["N", "4e", 0.3438, 0.1963, 0.9412], ["N", "4e", 0.4052, 0.0903, 0.849], ["H", "4e", 0.3354, 0.0122, 0.7918], ["H", "4e", 0.3798, 0.5446, 0.7393], ["H", "4e", 0.4417, 0.1165, 0.5657], ["S", "4e", 0.22, 0.6774, 0.0492]], "relaxed_in": "r²SCAN+rVV10", "starting_structure": "a measured one from the Crystallography Open Database"}, "values": {"electron_frohlich_coupling": null, "electron_polaron_binding_meV": null, "electron_polaron_mass_m_e": null, "hole_frohlich_coupling": 24.4, "hole_polaron_binding_meV": null, "hole_polaron_mass_m_e": null, "mean_longitudinal_polar_phonon_meV": 27}, "ground_state": {"method": "r²SCAN+rVV10", "program": "dft", "energy_above_hull_meV_per_atom": 215, "magnetic_order": "none"}, "notes_on_the_results": {"notes": ["ε∞ is 2.56 and ε₀ is 4.55, and 1/ε∞ − 1/ε₀, as a mean over directions, is 0.172. The longitudinal polar modes that screen most lie between 9 and 148 meV. One mean stands for them only roughly.", "Electrons, at Γ: the conductivity mass is 3.5, and α uses ⟨√m⟩² = 4.4. Summed over the polar modes, α is 8.89, and with a mean phonon of 27 meV the length √(ħ/2mω) is 5.7 Å. The polaron is bound by 308 meV, and its mass is 1100. With the band's anisotropy, the coupling is taken to add to the polaron's mass as α = 12.37 would in a round band. By direction and band, the masses run from about 2.1 to 31 or more, so one mass stands for them only roughly. The polaron's binding and mass are unsure, since so strongly coupled a carrier may well trap itself and hop, which a large polaron's model doesn't describe. None of these numbers for the electrons counts as a value, since in r²SCAN+rVV10 another valley at the zone-boundary point k = (0.5, 0, 0), or a flat stretch of the band, lies within 0.05 eV of their edge, and the model leaves that out.", "Holes, at the zone-boundary point k = (0.5, 0.5, −0.5): the conductivity mass is 22, and α uses ⟨√m⟩² = 32, over 2 bands. Summed over the polar modes, α is 24.44, and with a mean phonon of 28 meV the length √(ħ/2mω) is 2.1 Å. The polaron is bound by 1830 meV, and its mass is 280000. With the band's anisotropy, the coupling is taken to add to the polaron's mass as α = 28.70 would in a round band. The bands' mixing, which is left out, would make the polaron heavier. By direction and band, the masses run from about 10 to 190 or more, so one mass stands for them only roughly. The polaron's binding and mass count as no value, since so strongly coupled a carrier may well trap itself and hop, which a large polaron's model doesn't describe."]}, "run_times": {"this_property": ["r²SCAN+rVV10 finite-difference Γ-point phonons with their ground state (52 atoms, 3×3×3 k-mesh): 17 min on 16 vCPUs (Intel Xeon).", "r²SCAN DFPT permittivity and Born charges with their ground state (52 atoms, 3×3×3 k-mesh, further k-points of its own for the field's response): 49 s on 16 vCPUs (Intel Xeon).", "r²SCAN+rVV10 single point with band energies, 4 runs (52 atoms, 3×3×3 k-mesh): from 17 s (bands at 16 k-points) to 61 s (bands at 105 k-points) on 16 vCPUs, summing to 2.0 min.", "Together these used 5.4 vCPU-hours."]}}